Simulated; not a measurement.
{"property": "formation energy and charge levels of a defect in a 2D semiconductor or insulator", "host": "monolayer arsenene (buckled honeycomb)", "formula": "As", "defect": "F on a site of As", "symbol": "F_As", "series": ["Atoms on a site of As, in monolayer arsenene, with what is put in changing", "Monolayers with F on the site of an atom, with the host changing"], "method": "Plane-wave PAW DFT in our DFT code, on a free-standing monolayer that repeats only in its plane, with no symmetry and no vibrations. r²SCAN+rVV10 made 80 rough relaxations in a cell of 32 sites at one k-point, from different sites, remade bonds, random moves and net spins, and from the lowest neutral shapes among 120 relaxations in the learned potential PET-MAD and in another. r²SCAN+rVV10 relaxed the lowest few at each charge in the main cell of 72 sites at Γ, and HSE06, which has no dispersion here, relaxed the lowest few of those, and each charge's shape at the next. r²SCAN+rVV10 also tried HSE06's lowest. rev-vdW-DF2 relaxed only r²SCAN+rVV10's lowest, or failing that HSE06's. Each of these three functionals has its own lattice, which is held. Forces were brought under 0.025 eV/Å. The charges from −2 to +2 were tried. The screened hybrid is a single point on HSE06's structure. It is r²SCAN with a share of exact exchange that follows the sheet's calculated screening, from 8% at short range to 100% at long range. Spin–orbit coupling is only in the values that name it, which are single points with any moment along the normal. Each listed charge's lowest state in the main cell was tested by our DFT code's search for lower electronic states. A charged cell is corrected to a lone defect by our own form of the dielectric-slab correction (after Komsa and others, Phys. Rev. X 4, 031044), with r²SCAN+rVV10's static polarisabilities and the far atoms' potentials.", "lab_check_and_known_error": "This kind missed its lab check for levels, sites and ionisation energies, and passed it for the type of doping. The levels were measured by tunnelling in Mo and W dichalcogenides on substrates, while these sheets are free, and are themselves uncertain by 0.1 to 0.35 eV. With spin–orbit shifts added, HSE06's one-electron levels missed 21 measured depths by 0.30 eV on average (14% of the gap, against a mark of 10%), mostly by being shallower, and ordered 87% of clearly different pairs rightly. Its charge transition levels missed 12 by 0.29 eV (15%), the screened hybrid's by 0.27 (14%), and both ordered only 55% rightly. HSE06 had the measured type of doping in 24 of 26 cases, and the site, shape or spin in 10 of 14, some of them measured on thicker crystals, and two hosts' ionisation energies missed by 3% on average. Before doubtful measurements were set aside those were 25 of 29, 10 of 15 and, for three hosts, 6%. No formation energy was checked against a measurement. In r²SCAN+rVV10, and mostly in Mo and W dichalcogenides, a cell about twice as large moved formation energies and levels by 0.02 eV on average (under 1% of the mean energy or gap), though a shallow carrier's can move by 0.2. In that functional VASP repeated 49 formation energies to 0.02 eV on average (0.7% of their mean size), and 99 levels to under 0.01 eV (0.3% of the gap). In 59 cases from across this kind, a search with three times the starts found an HSE06 state that was over 0.1 eV lower (4% of a typical gap) at 10 of 195 charges, by up to 0.85 eV, though at none in a Mo or W dichalcogenide.", "definitions": "A defect counts as named while its guests stay near their sites and no other atom leaves its own by most of a bond. Other defects of the same atoms, such as swaps, weren't searched in full. Charge transition levels are thermodynamic, between the lowest shapes and spins found at each charge, and include the weakly screened energy of charging a sheet in vacuum. Of the band gaps, only the screened hybrid's and G₀W₀'s have that energy too, so a level just beyond another method's edge (a negative depth) can be inside a free sheet's gap. The screened hybrid's depths can be a few tenths of an eV too large, as its gap is mostly wider than G₀W₀'s and lacks spin–orbit coupling. A substrate or a dielectric would narrow the gap, and make donors and acceptors shallower. A carrier spreads over the cell if its mean weight on the outer half of the atoms is over 60% of that on all. A charge that is only such a carrier isn't counted, and a method that doesn't hold a charge has no value for its levels. A defect that is positive at mid-gap acts as a donor, and one that is negative as an acceptor, while a neutral one may still be a deep trap. There two charges are given where a level lies within 0.1 eV, and a neutral defect's spread carrier counts as given up. The screening length is 2π times the in-plane polarisability. One-electron levels are Kohn–Sham eigenvalues above that method's valence band, aligned by the far atoms with no charge correction. They're among the ten bands on either side of the last filled one, less those that spread over the cell. Without spin or spin–orbit coupling each holds two electrons. HSE06's solid reservoirs have r²SCAN+rVV10's cells, which are scaled to its own minimum unless they hold layers, chains or molecules. In a limit that is rich in one of the host's elements, the monolayer sets the other's, and no further compound is considered. A method in which the monolayer is unstable against its elements has no such limits. Heights count from the bent sheet, and nearest atoms are in Å from the defect's middle, with z along the normal. Moments are Hirshfeld's. A small v is a vacancy.", "notes": ["In HSE06 and r²SCAN+rVV10 neutral F_As is metastable, since the same atoms are lower as another defect, which is described at the end. No barrier between them was calculated, and no other neutral value is of that form.", "F_As(+1) is counted, in r²SCAN+rVV10 and the runs that start from it, with another shape. There: One F lies 0.68 Å outwards and 0.79 Å sideways from a site of As, with 1 As at 1.78 Å. From it, that site's other neighbours are 2 As at 3.46 Å. The sheet bends by 0.2 Å across the cell.", "In r²SCAN+rVV10 the level to the charge +2 lies well inside the valence band, and isn't listed.", "In HSE06 the level to the charge -2 lies well inside the conduction band, and isn't listed."], "host_values": {"lattice_constants_Å": {"HSE06": [3.566], "r²SCAN+rVV10": [3.562], "rev-vdW-DF2": [3.593]}, "bonds_in_HSE06_Å": {"As–As": [2.47]}, "band_gap_eV": {"HSE06": 2.27, "screened hybrid": 3.08, "r²SCAN+rVV10": 1.92, "rev-vdW-DF2": 1.56, "r²SCAN+rVV10 with spin–orbit coupling": 1.8, "G₀W₀ from r²SCAN, on HSE06's structure": 3.05}, "valence_band_from_the_vacuum_eV": {"HSE06": -5.86, "screened hybrid": -6.29, "r²SCAN+rVV10": -5.67, "rev-vdW-DF2": -5.49, "r²SCAN+rVV10 with spin–orbit coupling": -5.54}, "static_screening_length_in_r²SCAN+rVV10_Å": 25.6}, "formation_energy_when_neutral_eV": {"caution": "Some of these results are doubtful; see the notes after them.", "from F₂ gas and solid As (R-3m)": {"HSE06": -0.93, "r²SCAN+rVV10": -1.22, "rev-vdW-DF2": -1.37}, "with As from the monolayer itself": {"HSE06": -0.95, "r²SCAN+rVV10": -1.13, "rev-vdW-DF2": -1.25}, "notes_on_the_results": {"caution": ["The defect overlaps its images, so this value depends on the cell's size. In r²SCAN+rVV10 it moves by +0.26 eV from Γ to the zone's boundary. At the charge 0 the same atoms were 0.1 eV lower as another defect, in HSE06, which isn't counted."]}}, "charge_with_the_Fermi_level_at_mid_gap": {"HSE06": "0", "screened hybrid": "0", "r²SCAN+rVV10": "0", "rev-vdW-DF2": "0"}, "charges_stable_within_the_gap": {"HSE06": [0, -1], "screened hybrid": [1, 0, -1]}, "charge_transition_levels": [{"transition": "(+1/0)", "caution": "Some of these results are doubtful; see the notes after them.", "from_the_vacuum_eV": {"HSE06": -6.02, "screened hybrid": -6.09, "r²SCAN+rVV10": -5.96, "rev-vdW-DF2": -5.84, "r²SCAN+rVV10 with spin–orbit coupling": -5.93}, "above_the_valence_band_eV": {"HSE06": -0.17, "screened hybrid": 0.21, "r²SCAN+rVV10": -0.29, "rev-vdW-DF2": -0.35, "r²SCAN+rVV10 with spin–orbit coupling": -0.38}, "below_the_conduction_band_eV": {"HSE06": 2.44, "screened hybrid": 2.88, "r²SCAN+rVV10": 2.21, "rev-vdW-DF2": 1.91, "r²SCAN+rVV10 with spin–orbit coupling": 2.18}, "notes_on_the_results": {"caution": ["The defect overlaps its images, so this value depends on the cell's size. In r²SCAN+rVV10 it moves by -0.14 eV from Γ to the zone's boundary. At the charge +1, r²SCAN+rVV10 has another shape or spin than HSE06, and rev-vdW-DF2 starts from that. At the charge 0 the same atoms were 0.1 eV lower as another defect, in HSE06, which isn't counted."]}}, {"transition": "(0/-1)", "caution": "Some of these results are doubtful; see the notes after them.", "from_the_vacuum_eV": {"HSE06": -4.06, "screened hybrid": -4.14, "r²SCAN+rVV10": -4.08, "rev-vdW-DF2": -4.03, "r²SCAN+rVV10 with spin–orbit coupling": -4.08}, "above_the_valence_band_eV": {"HSE06": 1.8, "screened hybrid": 2.15, "r²SCAN+rVV10": 1.59, "rev-vdW-DF2": 1.46, "r²SCAN+rVV10 with spin–orbit coupling": 1.47}, "below_the_conduction_band_eV": {"HSE06": 0.47, "screened hybrid": 0.93, "r²SCAN+rVV10": 0.33, "rev-vdW-DF2": 0.1, "r²SCAN+rVV10 with spin–orbit coupling": 0.33}, "notes_on_the_results": {"caution": ["At the charge 0 the same atoms were 0.1 eV lower as another defect, in HSE06, which isn't counted."]}}], "agreement_of_the_methods": "HSE06, r²SCAN+rVV10 and rev-vdW-DF2 agree on the sign of the formation energy from the elements, and span 0.44 eV, or 32% of the largest. HSE06, screened hybrid, r²SCAN+rVV10 and rev-vdW-DF2 agree on its charge at mid-gap. From the vacuum, the 4 functionals' (+1/0) levels span 0.25 eV, or 11% of HSE06's gap. From the vacuum, the 4 functionals' (0/-1) levels span 0.11 eV, or 5% of HSE06's gap.", "states": [{"charge": 1, "method": "HSE06", "net_spin_μB": 1, "structure": "One F lies 0.21 Å outwards and 0.65 Å sideways from a site of As, with 1 As at 1.79 Å. From it, that site's other neighbours are 2 As at 3.26 and 3.37 Å. Of the host's atoms, these have drawn together: As–As from 3.57 to 2.66 Å. The sheet bends by 0.4 Å across the cell.", "largest_moments_μB": ["As 0.64", "As 0.05"], "Bader_charges_e": ["F -0.74"], "one_electron_levels_in_the_gap_eV": {"HSE06": ["0.89: up, empty, 99% on As", "0.81: down, empty, 98% on As", "1.59: down, empty, 97% on As"], "r²SCAN+rVV10 with spin–orbit coupling": ["0.31: empty", "0.39: empty", "0.90: empty"]}, "charge_correction_eV": 0.69, "nearest_atoms": ["F 0.00 0.00 1.10", "As 0.01 1.32 -0.11", "As 1.98 -1.73 -0.83", "As -2.32 -1.74 -0.62", "As -1.75 2.56 1.10", "As 1.93 2.48 0.93", "As -3.44 -0.58 1.19", "As 1.80 -3.68 0.61", "As 3.63 -0.68 0.64", "As -1.79 -3.72 0.74"], "next_states_found": [{"higher_by_eV": {"HSE06": 0.0}, "net_spin_μB": 1, "structure": "One F lies 0.74 Å outwards and 0.84 Å sideways from a site of As, with 1 As at 1.77 Å. From it, that site's other neighbours are 2 As at 3.54 Å. The sheet bends by 0.3 Å across the cell."}]}, {"charge": 0, "method": "HSE06", "net_spin_μB": 0, "structure": "One F lies 0.74 Å outwards and 0.95 Å sideways from a site of As, with 1 As at 1.78 Å. From it, that site's other neighbours are 2 As at 3.41 Å. Around a taken site of As, As–As has closed from 3.57 to 2.80 Å. The sheet bends by 0.4 Å across the cell.", "Bader_charges_e": ["F -0.73"], "one_electron_levels_in_the_gap_eV": {"HSE06": ["1.84: empty, 99% on As"], "r²SCAN+rVV10 with spin–orbit coupling": ["1.30 (×2): empty"]}, "nearest_atoms": ["F 0.00 0.47 1.70", "As 0.00 1.55 0.28", "As -1.40 -1.56 -0.64", "As 1.40 -1.57 -0.64", "As -1.89 2.83 1.18", "As 1.89 2.83 1.17", "As 3.22 -0.53 0.83", "As -3.22 -0.54 0.84", "As 1.70 -3.62 0.66", "As -1.70 -3.62 0.66"], "next_states_found": [{"higher_by_eV": {"HSE06": 0.21}, "net_spin_μB": 2, "structure": "One F lies 0.55 Å outwards and 0.71 Å sideways from a site of As, with 1 As at 1.78 Å. From it, that site's other neighbours are 2 As at 3.45 Å. The sheet bends by 0.2 Å across the cell."}]}, {"charge": -1, "method": "HSE06", "net_spin_μB": 1, "structure": "One F lies 0.69 Å outwards and 0.81 Å sideways from a site of As, with 1 As at 1.78 Å. From it, that site's other neighbours are 2 As at 3.49 Å. The sheet bends by 0.3 Å across the cell.", "largest_moments_μB": ["As 0.37", "As 0.37"], "Bader_charges_e": ["F -0.73"], "one_electron_levels_in_the_gap_eV": {"HSE06": ["0.40: up, filled, 99% on As", "1.02: up, filled, 99% on As", "1.00: down, filled, 97% on As", "2.00: down, empty, 99% on As"], "r²SCAN+rVV10 with spin–orbit coupling": ["0.31: filled", "0.74: filled", "0.92: filled", "1.55: empty"]}, "charge_correction_eV": 0.72, "nearest_atoms": ["F 0.00 0.00 1.60", "As 0.00 1.04 0.16", "As -1.82 -1.84 -0.74", "As 1.80 -1.83 -0.76", "As 1.87 2.36 1.12", "As -1.87 2.36 1.13", "As -3.45 -0.87 0.81", "As 3.45 -0.87 0.78", "As -1.75 -3.83 0.64", "As 1.76 -3.84 0.62"]}], "lowest_neutral_shapes_of_the_search": [{"method": "r²SCAN+rVV10, roughly, in the small cell", "above_the_lowest_eV": 0.0, "net_spin_μB": 0, "structure": "One F lies 0.77 Å outwards and 0.93 Å sideways from a site of As, with 1 As at 1.78 Å. From it, that site's other neighbours are 2 As at 3.42 Å. Around a taken site of As, As–As has closed from 3.56 to 3.00 Å. The sheet bends by 0.2 Å across the cell."}, {"method": "r²SCAN+rVV10, roughly, in the small cell", "above_the_lowest_eV": 0.27, "net_spin_μB": 0, "structure": "One F lies 0.62 Å outwards and 0.93 Å sideways from a site of As, with 1 As at 1.79 Å. From it, that site's other neighbours are 2 As at 3.26 Å. Of the host's atoms, these have drawn together: As–As from 3.56 to 2.73 Å. The sheet bends by 0.2 Å across the cell."}, {"method": "r²SCAN+rVV10, roughly, in the small cell", "above_the_lowest_eV": 0.53, "net_spin_μB": 0, "structure": "One As lies 0.48 Å inwards and 0.87 Å sideways from a site of As, with 1 F at 1.75 Å and 4 As at 2.66, 2.68 and 2.82 (×2) Å. One F lies 1.23 Å outwards and 0.50 Å sideways from a site of As, with 1 As at 1.75 Å. A site of As is empty, and around it As–As is 3.70 Å, against 3.56 Å in the perfect sheet. Those two sites are 2.48 Å apart."}], "the_same_neutral_atoms_as_another_defect": {"lower_by_eV": {"HSE06": 0.11, "r²SCAN+rVV10": 0.09}, "method": "HSE06", "net_spin_μB": 0, "structure": "One F lies 1.58 Å beyond the sheet's outer plane of atoms, leaning from its nearest atom, with 1 As at 1.77 Å. A site of As is empty, and around it As–As is 2.79 and 3.59 (×2) Å, against 3.57 Å in the perfect sheet. The sheet bends by 0.3 Å across the cell."}, "run_times": ["r²SCAN+rVV10 single point in our DFT code (32 atoms): 14 s on 4 vCPUs (AMD EPYC).", "r²SCAN+rVV10 rough relaxations of the search, up to eight in turn, in our DFT code, 16 runs (32 atoms): 31 to 699 s each on 4 vCPUs (AMD EPYC 9755).", "relaxations with a learned potential, and not DFT (32 atoms): 2 s on one shared H100.", "relaxations with the learned potential PET-MAD, and not DFT (32 atoms): 59 s on 16 vCPUs (Intel Xeon).", "r²SCAN+rVV10 single point in our DFT code, 6 runs (72 atoms): 27 to 110 s each on 16 vCPUs (AMD EPYC, AMD EPYC 9755, Intel Xeon 6975P-C).", "r²SCAN+rVV10 relaxation in our DFT code, 16 runs (72 atoms): 173 to 438 s each on 16 vCPUs (AMD EPYC 9755, Intel Xeon 6975P-C).", "HSE06 single point in our DFT code (72 atoms): 10 s on one H200.", "HSE06 relaxation in our DFT code, 15 runs (72 atoms): 15 to 44 s each on one H100.", "r²SCAN+rVV10 search for a lower electronic state in our DFT code, 5 runs (72 atoms): 196 to 316 s each on 16 vCPUs (AMD EPYC 9755, Intel Xeon 6975P-C).", "HSE06 search for a lower electronic state in our DFT code, 6 runs (72 atoms): 31 to 62 s each on one H100.", "screened hybrid single point in our DFT code (72 atoms): 25 s on one H100.", "screened hybrid single point with a search for a lower electronic state in our DFT code, 4 runs (72 atoms): 47 to 102 s each on one H100.", "rev-vdW-DF2 single point in our DFT code (72 atoms): 40 s on 16 vCPUs (Intel Xeon).", "rev-vdW-DF2 relaxation with a search for a lower electronic state in our DFT code, 4 runs (72 atoms): 138 to 261 s each on 16 vCPUs (AMD EPYC 9755, Intel Xeon 6975P-C).", "r²SCAN+rVV10 spin–orbit single point in our DFT code (72 atoms): 17 s on one H200.", "r²SCAN+rVV10 spin–orbit single point with a search for a lower electronic state in our DFT code, 4 runs (72 atoms): 12 to 34 s each on one H100."]}